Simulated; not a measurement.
{"formula": "CuGaSe2", "space_group": "I-42d", "property": "shifts of the vibrations at Γ with pressure", "method": {"name": "harmonic modes at Γ, from force constants by perturbation theory in r²SCAN, in cells with 2% less and more volume, with the shape and atoms relaxed", "program": "The DFT code, with our own scripts for the modes and their slopes", "known_error": "In our tests on 14 insulators without moments, half of 62 measured slopes, all under 10 cm⁻¹ per GPa, were met within 0.4, and nine in ten within 1.1."}, "notes": ["A Grüneisen parameter is −d ln ν/d ln V, and a slope is that times the frequency over the bulk modulus, both at zero pressure and 0 K.", "In our tests, two codes' Grüneisen parameters differed by up to 0.15 for lines above 170 cm⁻¹, and mostly by up to 0.4 for those from 90 to 150, and none under 90 was compared. For a line near 90 cm⁻¹ that pressure softens fast, they were −5.9 and −4.4.", "Polar modes are taken at their transverse frequencies.", "The remaining notes are on the crystal's structure and ground state.", "r²SCAN puts Cu's and Ag's filled d levels too high, so such a compound's gap is typically 0.6 to 1.1 eV too narrow, and can close."], "values": {"highest_mode_slope_cm-1_per_GPa": 5.3, "highest_mode_gruneisen_parameter": 1.52, "least_gruneisen_parameter_of_modes_from_50_cm-1": -1.0, "modes": [{"frequency_cm-1": 66, "symmetry": "E", "allowed_in": "Raman and infrared", "gruneisen_parameter": -1.0, "slope_cm-1_per_GPa": -0.9, "kinetic_energy_and_motion": "Cu 54%, Se 37%"}, {"frequency_cm-1": 96, "symmetry": "E", "allowed_in": "Raman and infrared", "gruneisen_parameter": -0.2, "slope_cm-1_per_GPa": -0.2, "kinetic_energy_and_motion": "Ga 44%, Se 38%, Cu 18%"}, {"frequency_cm-1": 154, "symmetry": "E", "allowed_in": "Raman and infrared", "gruneisen_parameter": 2.3, "slope_cm-1_per_GPa": 5.1, "kinetic_energy_and_motion": "Cu 68%, Ga 16%, Se 16%; stretches Cu–Se"}, {"frequency_cm-1": 182, "symmetry": "A1", "allowed_in": "Raman", "gruneisen_parameter": 1.58, "slope_cm-1_per_GPa": 4.1, "kinetic_energy_and_motion": "Se 100%"}, {"frequency_cm-1": 190, "symmetry": "B2", "allowed_in": "Raman and infrared", "gruneisen_parameter": 2.34, "slope_cm-1_per_GPa": 6.3, "kinetic_energy_and_motion": "Se 56%, Cu 37%; stretches Cu–Se"}, {"frequency_cm-1": 191, "symmetry": "E", "allowed_in": "Raman and infrared", "gruneisen_parameter": 2.53, "slope_cm-1_per_GPa": 6.9, "kinetic_energy_and_motion": "Se 61%, Cu 37%; stretches Cu–Se"}, {"frequency_cm-1": 236, "symmetry": "E", "allowed_in": "Raman and infrared", "gruneisen_parameter": 1.72, "slope_cm-1_per_GPa": 5.8, "kinetic_energy_and_motion": "Se 55%, Ga 45%; stretches Ga–Se"}, {"frequency_cm-1": 240, "symmetry": "B2", "allowed_in": "Raman and infrared", "gruneisen_parameter": 1.62, "slope_cm-1_per_GPa": 5.6, "kinetic_energy_and_motion": "Se 61%, Ga 39%; stretches Ga–Se"}, {"frequency_cm-1": 241, "symmetry": "E", "allowed_in": "Raman and infrared", "gruneisen_parameter": 1.39, "slope_cm-1_per_GPa": 4.8, "kinetic_energy_and_motion": "Ga 61%, Se 39%; stretches Ga–Se"}, {"frequency_cm-1": 245, "symmetry": "B1", "allowed_in": "Raman", "gruneisen_parameter": 1.52, "slope_cm-1_per_GPa": 5.3, "kinetic_energy_and_motion": "Ga 55%, Se 45%; stretches Ga–Se"}], "other_modes_as_cm-1_and_gruneisen_parameter": [[83, 0.2], [92, 0.5], [174, 1.74], [180, 1.64], [201, 1.41]], "bulk_modulus_GPa": 70, "percent_change_of_axes_for_1_percent_of_volume": {"a": 0.34, "c": 0.32}}, "measured": ["The measured highest infrared-active phonon that isn't an LO mode is 257 cm⁻¹, by infrared spectroscopy (quoted by Syrbu et al., Fizika i Tekhnika Poluprovodnikov, 1997).", "A measured frequency includes anharmonicity, which a harmonic one leaves out, and a mode that the measurement doesn't see can lie higher.", "Measured: bulk modulus 71 GPa (chalcopyrite)."], "structure": {"cell": {"a": 5.608, "c": 11.097}, "sites": [["Cu", "4a", 0, 0, 0], ["Ga", "4b", 0, 0, 0.5], ["Se", "8d", 0.2464, 0.25, 0.125]], "relaxed_in": "r²SCAN", "starting_structure": "a measured one from the Crystallography Open Database"}, "ground_state": {"method": "r²SCAN", "program": "dft", "energy_above_hull_meV_per_atom": 0, "magnetic_order": "none"}, "notes_on_the_results": {"notes": ["A separate calculation of its harmonic spectrum, by frozen waves, found no imaginary mode at its own wavevectors."]}, "run_times": {"this_property": ["r²SCAN relaxation in a fixed cell, 5 runs (8 atoms, 245 k-points): from 16 s (1 step) to 62 s (3 steps) on 4 vCPUs, summing to 2.7 min.", "r²SCAN DFPT Γ-point phonons with their ground state, 3 runs (8 atoms, 245 k-points): 2.6 to 2.9 min each on 16 vCPUs (AMD EPYC), summing to 8.2 min.", "Together these used 2.4 vCPU-hours."]}}